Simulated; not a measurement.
{"formula": "AgSnO(AsO4)", "space_group": "C2/c", "property": "point defect", "of": {"defect": "Ag vacancy"}, "method": {"name": "HSE06 supercell at one k-point, with the atoms held where r²SCAN left them after a search in PBEsol, and corrected for its size", "program": "VASP 6.6.1, with our DFT code for the band gap and the permittivities, and pydefect 0.10.1 for the correction", "known_error": "This sort of defect wasn't checked systematically, but donors' levels deeper than 0.1 eV were 0.3 eV from measured ones on average, and anion vacancies' 0.5 eV; it binds localised holes less deeply than our study in r²SCAN, by up to 2 eV in the widest gaps."}, "notes": ["Charges from +1 to −1 were calculated, in a supercell of 80 atoms whose images lie 10.4 Å apart. There, at one mean-value k-point, away from Γ, VASP relaxed six defect structures with PBEsol, and then, with r²SCAN, the best at each charge that the defect held. A relaxation stops, often at its first step in the second functional, once it is predicted to gain under 4 meV more in the first or 8 meV in the second, and that gain is counted. One that runs out of steps may have up to 50 meV left. The size correction (after Kumagai and Oba) uses a static permittivity of 9.2 to 11.6 by axis.", "The remaining notes are on the crystal's structure and ground state.", "r²SCAN puts Cu's and Ag's filled d levels too high, so such a compound's gap is typically 0.8 to 1.5 eV too narrow, and can close."], "caution": "Some of these results are doubtful; see the notes after them.", "values": {"host_band_gap_eV": 2.3, "stable_charges": [0, -1], "further_charges_may_be_stable": true, "transition_levels": [{"charges": "0/-1", "above_valence_band_eV": null, "below_conduction_band_eV": null}]}, "structure": {"cell": {"a": 6.998, "b": 9.05, "c": 7.32, "beta": 114.95}, "sites": [["Ag", "4e", 0, 0.3321, 0.25], ["Sn", "4a", 0, 0, 0], ["As", "4e", 0, 0.6819, 0.25], ["O", "4e", 0, 0.0788, 0.25], ["O", "8f", 0.1032, 0.2114, 0.6235], ["O", "8f", 0.1838, 0.4315, 0.9159]], "relaxed_in": "r²SCAN", "starting_structure": "a calculated one from the Alexandria database"}, "ground_state": {"method": "r²SCAN", "program": "our DFT code", "energy_above_hull_meV_per_atom": 2, "magnetic_order": "none"}, "notes_on_the_results": {"notes": ["VASP then ran HSE06 on two of the defect's structures and on the perfect cell, with the atoms held. Those are the states that were stable in r²SCAN or might become so, and the hybrid hasn't tested any other charge. The valence-band top is the perfect cell's highest level, moved by r²SCAN's step from its k-point to the true top, and the gap of 2.3 eV is HSE06's by our DFT code. These values leave out spin–orbit coupling, which narrows the ground state's gap by 0.05 eV.", "As the Fermi level rises through the gap, the defect's charge goes from 0 to −1. (0/−1) isn't settled: at a charge of 0, the study in r²SCAN, with self-interaction taken out, traps its hole, and the hybrid binds it less than that study does, and by under 0.6 eV if at all, on a structure from that study. It isn't known whether the defect can turn positive.", "Counting from the valence-band top, the study from r²SCAN's energies, in the same gap, has (0/−1) at 1.06 eV. That study's energy at a charge of 0 isn't plain r²SCAN's, whose self-interaction tends to spread a carrier. The trapped hole's energy is taken from its orbital, as calculated in the same structure without that carrier.", "At a charge of −1, its 7 nearest O (at first 2.29 to 2.74 Å away) move about 0.05 Å outwards.", "With self-interaction taken out, the study in r²SCAN traps a hole 1.06 eV from the valence-band top, at a charge of 0. Methods can differ by half an eV or more on such a carrier, even on one structure.", "These further numbers aren't settled. A state at a charge of 0 isn't counted, since a carrier is bound less than in r²SCAN with its self-interaction taken out. If it is counted, then by HSE06's own states, at 0 and −1, (0/−1) lies 0.45 eV above the valence-band top.", "No starting structure put a second hole into the first one's distortion, so a state with two may lie lower than any here, which would deepen its level or add one."]}, "run_times": {"this_property": ["Our DFT code, r²SCAN single point (16 atoms, 45 k-points): 6 s on 4 vCPUs (AMD EPYC).", "Our DFT code, HSE06 single point with band energies (16 atoms, 84 k-points, bands at 2 k-points): 1.9 min on 16 vCPUs (AMD EPYC).", "Our DFT code, r²SCAN single point with band energies (16 atoms, 100 k-points, bands at 4 k-points): 13 s on 4 vCPUs (AMD EPYC).", "Our DFT code, r²SCAN DFPT Γ-point phonons, permittivity and Born charges with their ground state (16 atoms, 120 k-points, further k-points of its own for the field's response): 1.8 min on 16 vCPUs (AMD EPYC).", "pydefect, finite-size charge corrections, 12 runs: 2 to 3 s each on 4 vCPUs (AMD EPYC), summing to 28 s.", "Its runs, timed or not, include those on the perfect crystal, and the semilocal search for the defect's structures."]}}